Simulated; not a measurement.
{"formula": "TmWC2", "space_group": "Pnma", "property": "relaxed structure and formation energy", "method": {"name": "r²SCAN", "program": "our DFT code", "known_error": "On compounds of trivalent lanthanides with 4f in the core in our tests, it missed measured volumes by 1.5% and five formation enthalpies by 0.1 eV per atom on average. Its competing phases and elements may have used one too. Put on one zero, their energies agreed within 0.13 meV per atom in nine of ten, but about one magnetic run in fifty ended in another state."}, "notes": ["A learned potential took the relaxation's first steps, and DFT finished it. No distortion of lower symmetry was looked for, except any that an order of spins or orbitals brings, so the crystal may be unstable against one.", "The values with spin–orbit coupling rest on a further run, with no atom moved. All the others leave it out. In our tests on six compounds, our DFT code and VASP differed by 0.01 eV per atom on average in the coupling's effect on the formation energy. The coupling's change in the states at the Fermi level is from a coarse mesh of k-points, which in our tests left it up to 0.06 per eV per atom off.", "The hull is built from a list of measured and predicted phases of these elements, in the same method. Most of those were relaxed by a learned potential and then loosely by DFT, which in a few left the potential's cell as it was.", "The states at the Fermi level are averaged over about 0.1 eV.", "A label such as C1 counts that element's sites, in the structure's order.", "Our list of phases has no other structure of this formula, so none was compared.", "Tm is calculated as trivalent, with its 4f electrons held in the core, so their moment and levels are left out. Its PAW file is pslibrary's, regenerated with an added f projector that was set by agreement with VASP.", "Holding 4f in the core leaves false steps in formation energy from one lanthanide to the next. The energy above the hull mostly cancels these steps. A frozen 4f shell overstates the lanthanides' contraction.", "Its values with spin–orbit coupling are our DFT code's without it, plus the changes that VASP finds in r²SCAN, since our DFT code can't add it with our PAW files that hold 4f electrons in the core."], "values": {"formation_energy_eV_per_atom": -0.453, "energy_above_hull_meV_per_atom": 0, "band_gap_eV": 0.0, "states_at_fermi_level_per_eV_per_atom": 0.28, "unenhanced_sommerfeld_coefficient_mJ_per_K2_per_mol_of_atoms": 0.66, "density_g_per_cm3": 12.43, "volume_Å3_per_atom": 12.58, "magnetic_order_without_4f_moments": "none", "formation_energy_with_spin_orbit_eV_per_atom": -0.433, "band_gap_with_spin_orbit_eV": 0.0, "states_at_fermi_level_with_spin_orbit_per_eV_per_atom": 0.29, "dimensions_of_bonding": 3, "is_polar": false, "nearest_neighbours_Å": {"W–C": 2.0, "Tm–C": 2.42}, "neighbours": {"Tm": "7 C at 2.42 to 2.55 Å, 7 W at 3.17 to 3.36 Å and 4 Tm (2 at 3.32 and 2 at 3.51 Å)", "W": "5 C at 2.00 to 2.29 Å, 4 W (2 at 3.11 and 2 at 3.32 Å) and 7 Tm at 3.17 to 3.36 Å [distorted WC₅ trigonal bipyramid]", "C1": "2 W at 2.00 and 2.11 Å (179° apart) and 4 Tm (2 at 2.46 and 2 at 2.53 Å)", "C2": "3 W (2 at 2.09 and 1 at 2.29 Å) and 3 Tm (1 at 2.42 and 2 at 2.55 Å)"}, "lowest_mixture_of_other_formulas": [{"formula": "Tm5W2C7", "space_group": "Cmmm", "share_of_atoms": 0.7, "formation_energy_eV_per_atom": -0.562, "structure_is_by_analogy": true}, {"formula": "WC", "space_group": "P-6m2", "share_of_atoms": 0.3, "formation_energy_eV_per_atom": -0.177, "structure_is_from": "the Materials Project"}], "energy_above_that_mixture_meV_per_atom": -6}, "structure": {"cell": {"a": 5.663, "b": 3.321, "c": 10.703}, "sites": [["Tm", "4c", 0.0866, 0.25, 0.1372], ["W", "4c", 0.4004, 0.25, 0.8892], ["C", "4c", 0.1583, 0.25, 0.753], ["C", "4c", 0.2281, 0.25, 0.4857]], "relaxed_in": "r²SCAN", "before_relaxation": {"source": "a calculated one from the Materials Project", "space_group": "Pnma", "cell": {"a": 5.669, "b": 3.325, "c": 10.708}, "sites": [["Tm", "4c", 0.0859, 0.25, 0.1374], ["W", "4c", 0.4012, 0.25, 0.8894], ["C", "4c", 0.1588, 0.25, 0.7531], ["C", "4c", 0.2285, 0.25, 0.4856]]}}, "notes_on_the_results": {"notes": ["Through its 7 C, Tm shares faces with 2 Tm, edges with 4 Tm and 7 W, and corners with 4 Tm and 3 W. Through its 5 C, W shares edges with 7 Tm and 2 W, and corners with 3 Tm and 4 W (W–C–W 105 to 179°).", "The formation energy is relative to hcp Tm (taken without spin, though weak 5d moments would lower that metal by about 25 meV per atom in r²SCAN with 4f frozen), bcc W and graphite.", "The relaxed crystal is itself among the listed phases, one from the Materials Project, and the Materials Project or the COD lists a sample in its space group.", "No lower state came from starting with parallel spins.", "Its electrons could fill whole bands, but these overlap the next by at least 0.77 eV."]}, "run_times": {"relaxation_and_ground_state": ["The learned potential PET-OMat, first guess at the structure, which DFT may not use (16 atoms): 6 s on 4 vCPUs (AMD EPYC).", "Our DFT code, r²SCAN single point, 5 runs (16 atoms): from 8 s (160 k-points, light settings) to 51 s (462 k-points) on 4 vCPUs, summing to 2.2 min.", "Our DFT code, r²SCAN relaxation (16 atoms, 210 k-points, 6 steps): 21 s on 16 vCPUs (Intel Xeon).", "Our DFT code, r²SCAN single point with band energies (16 atoms, 240 k-points, bands at 225 k-points): 24 s on 4 vCPUs (Intel Xeon 6975P-C)."]}}